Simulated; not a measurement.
{"formula": "Y2Fe12As7", "space_group": "P-6", "property": "Bader charges", "method": {"name": "r²SCAN, with Bader's analysis of the density", "program": "our DFT code", "known_error": "In our tests on over 100 crystals, our DFT code's and VASP's mean charges of an element differed by 0.01 e in the median, and by about 0.3 e at most, in perchlorates, where our DFT code's match a calculation with all the electrons."}, "notes": ["Sites are numbered by element in the order of the structure's list, and are given only where an element's atoms differ by 0.05 e or more.", "A range is over the atoms of one site, which the magnetic order or its distortion makes unlike.", "A Bader charge is not an oxidation state: in a salt it's usually smaller, and in an alloy it also counts how the atoms share the space.", "Our own script averages the atoms' charges, and gives any maximum of the density on a bond between two like atoms of a non-metal or metalloid to those atoms.", "Electrons between the atoms, as in an electride, count as an atom's unless the density has a maximum there.", "The remaining notes are on the crystal's structure and ground state.", "r²SCAN puts the magnetic metals Cr, Fe and Co too low in energy beside many of their compounds, so one that has been made can seem unstable, most of all where that element is among its competing phases.", "r²SCAN can give a metal moments that are too large, or that the real one lacks, and can choose the wrong order."], "caution": "The crystal's structure or ground state is in some doubt; see the notes after the results.", "structure": {"cell": {"a": 9.844, "c": 3.723}, "sites": [["Y", "1a", 0, 0, 0], ["Y", "1d", "1/3", "2/3", 0.5], ["Fe", "3j", 0.1042, 0.3732, 0], ["Fe", "3j", 0.3877, 0.2154, 0], ["Fe", "3k", 0.0511, 0.7542, 0.5], ["Fe", "3k", 0.5258, 0.1194, 0.5], ["As", "1e", "2/3", "1/3", 0], ["As", "3j", 0.0777, 0.6053, 0], ["As", "3k", 0.2395, 0.0404, 0.5]], "relaxed_in": "r²SCAN", "starting_structure": "a guess, made by putting other elements into another crystal's structure, and relaxing or resizing it with learned potentials"}, "values": {"mean_charges_e": {"Y": 1.67, "Fe": 0.4, "As": -1.16}, "charges_of_unlike_sites_e": {"Fe1": 0.32, "Fe2": 0.36, "Fe3": 0.29, "Fe4": 0.62, "As1": -1.0, "As2": {"from": -1.21, "to": -1.14}, "As3": -1.2}, "mean_basin_volumes_Å3": {"Y": 14.4, "Fe": 12.2, "As": 19.5}}, "ground_state": {"method": "r²SCAN", "program": "our DFT code", "energy_above_hull_meV_per_atom": 99, "magnetic_order": "antiferromagnetic", "kind_of_order_is_decided_in_this_method": false}, "notes_on_the_results": {"notes": ["The remaining notes are on the crystal's structure and ground state.", "The magnetic order is undecided, since the lowest states are too close to rank with confidence.", "A non-collinear magnetic order, of which none was calculated, is likely to be lower.", "In its magnetic order, a distortion strains the crystal by up to 0.4% and shifts atoms by up to 0.04 Å, which is averaged out in the structure that is given."]}, "run_times": {"this_property": ["Our DFT code, r²SCAN single point with Bader charges (42 atoms, 234 k-points, spin-polarised): 92 min on 16 vCPUs (Intel Xeon)."]}}